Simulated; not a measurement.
{"formula": "Rb2VCl5", "space_group": "Fmm2", "property": "magnetic ordering temperature, exchange couplings and magnons", "method": {"name": "r²SCAN+U+rVV10 (U = 1 eV on V) fit to collinear orders' energies, with a classical Monte Carlo", "program": "The DFT code and UppASD 6.0.2", "known_error": "On oxides and fluorides with a U it was mostly too low, and came within a quarter of the measured ordering temperature for 7 of 9 in our first test but only 1 of 11 in a second, where it gave 0.1 to 2 times the measured one, and it was far too high for a ferromagnetic iodide."}, "notes": ["The couplings are from the energies of collinear orders, with the relaxed crystal held. 14 runs were made, in cells of up to 32 atoms. The k-meshes have 16 to 32 points.", "The magnons are from linear spin-wave theory without anisotropy.", "The Curie–Weiss temperature is much rougher than an ordering temperature, and can have the wrong sign where couplings compete.", "A coupling's neighbours are the number of such pairs that an atom of its first site has, on average.", "With the same couplings, quantum spins S would have mean-field and Curie–Weiss temperatures (S + 1)/S times as large as these classical ones.", "With a U the couplings and magnons may still be too strong. Classical spins order too low, which can hide that in the temperature.", "The remaining notes are on the crystal's structure and ground state.", "In our tests on five chlorides and bromides, the gap in r²SCAN with a U was up to 1.5 eV too narrow.", "r²SCAN+U+rVV10 can choose the wrong magnetic order, or give one to a crystal that really has none."], "caution": "The crystal's structure or ground state is in some doubt; see the notes after the results.", "values": {"neel_temperature_K": 3.5, "mean_field_temperature_K": 4.6, "curie_weiss_temperature_K": -2.8, "model_keeps_the_order": true, "magnon_bandwidth_meV": 1.4, "fastest_magnon_speed_km_per_s": 0.74, "slowest_magnon_speed_km_per_s": 0.5, "mean_spins_with_what_they_induce_μB": {"V": 2.0}, "chief_couplings": [{"pair": "V–V", "distance_Å": 6.81, "neighbours": 4, "spins": "opposed", "J_meV": -0.2}, {"pair": "V–V", "distance_Å": 6.96, "neighbours": 4, "spins": "parallel", "J_meV": 0.06}, {"pair": "V–V", "distance_Å": 7.35, "neighbours": 4, "spins": "opposed", "J_meV": -0.04}]}, "structure": {"cell": {"a": 10.192, "b": 10.597, "c": 9.04}, "sites": [["Rb", "8b", 0.25, 0.25, 0], ["V", "4a", 0, 0, 0.2107], ["Cl", "4a", 0, 0, 0.9664], ["Cl", "8c", 0, 0.2268, 0.2378], ["Cl", "8d", 0.2167, 0, 0.2811]], "relaxed_in": "r²SCAN+U+rVV10 (U = 1 eV on V)", "starting_structure": "a calculated one from the Alexandria database"}, "ground_state": {"method": "r²SCAN+U+rVV10", "program": "dft", "energy_above_hull_meV_per_atom": 69, "magnetic_order": "antiferromagnetic"}, "notes_on_the_results": {"notes": ["They are fitted to E = −Σ J e·e over pairs of unit vectors, so a positive J favours parallel spins. There are 4 couplings, out to 9.0 Å, which take in those of longer bonds. Of the couplings, 1 is too small to tell from none, and taken as none. The fit misses the energies by 0.00 meV per spin, where those energies span 1.0 meV per spin.", "All of one atom's couplings add up to: V +1.20 meV. In such a sum each counts as positive where it favours this order. In the model, parallel spins lie 0.96 meV per spin above this order, with the structure held.", "In the model this order is stable against every small turn, so no spiral, canting or other order lies lower.", "The remaining notes are on the crystal's structure and ground state.", "The crystal's relaxation moved far from the starting structure."]}, "run_times": {"this_property": ["r²SCAN+U+rVV10 single point, 6 runs (16 atoms, spin-polarised): from 35 s (3×3×3 k-mesh) to 70 s (32 k-points) on 4 vCPUs (Intel Xeon), summing to 4.5 min.", "r²SCAN+U+rVV10 single point, 8 runs (spin-polarised): from 12 s (16 atoms, 24 k-points) to 43 s (32 atoms, 16 k-points) on 16 vCPUs (Intel Xeon), summing to 4.0 min.", "UppASD, classical Heisenberg Monte Carlo temperature scan with the model's ground state and spin waves (2 spins and 12 couplings per cell, supercells of some thousands of spins): 19 s on 16 vCPUs (AMD EPYC).", "Together these used 87 vCPU-minutes."]}}